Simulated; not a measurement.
{"formula": "CrOBr", "space_group": "Pmmn", "property": "dielectric response", "method": {"name": "r²SCAN+U+rVV10 (U = 1 eV on Cr) finite displacements for the vibrations and the Born charges, by forces and Berry phases, and HSE06 perturbation theory for the electronic permittivity, at 0 K, in its magnetic order", "program": "dft", "known_error": "In our tests of this method on magnetic insulators in which HSE06 gave a value, most of them with a U, the electronic permittivity was typically 5% from the measured one (12 crystals, whose mean errors reached 10%), and the static one typically 7% (15, many measured at room temperature, whose mean errors reached 21%), but no tested crystal was made of layers or chains."}, "notes": ["Perturbation theory here doesn't take r²SCAN with spin, so the electronic permittivity is HSE06's, on the same structure.", "The indices and the reflectance, at normal incidence, hold well below the gap and above the vibrations, and the polarisability is by Clausius and Mossotti's relation. A single permittivity is a mean over directions, and the single index and the reflectance follow from the mean electronic permittivity. The principal indices are listed lowest first, and the birefringence is their spread.", "Tensors have x along a and y in the plane of a and b, and a Born tensor is that of the atom at its site's listed position, with a row for each direction of the field.", "The listed frequencies are harmonic, at Γ and transverse, with each degenerate set given once. Stability away from Γ wasn't calculated.", "The remaining notes are on the crystal's structure and ground state.", "In our tests on oxides, the gap in r²SCAN with a U missed measured ones by 0.5 eV on average, and was about as often too wide as too narrow.", "r²SCAN+U+rVV10 can choose the wrong magnetic order, or give one to a crystal that really has none."], "caution": "The crystal's structure or ground state is in some doubt; see the notes after the results.", "structure": {"origin_choice": 2, "cell": {"a": 3.29, "b": 3.858, "c": 8.224}, "sites": [["Cr", "2a", 0.25, 0.25, 0.1003], ["O", "2b", 0.25, 0.75, 0.0486], ["Br", "2b", 0.25, 0.75, 0.6755]], "relaxed_in": "r²SCAN+U+rVV10 (U = 1 eV on Cr)", "starting_structure": "a measured one from the Crystallography Open Database"}, "values": {"static_permittivity": 7.09, "electronic_permittivity": 4.53, "ionic_permittivity": 2.56, "refractive_index": 2.13, "principal_refractive_indices": [2.022, 2.023, 2.327], "birefringence": 0.305, "reflectance_below_the_gap": 0.13, "electronic_polarisability_Å3_per_formula_unit": 6.74, "static_permittivity_tensor": [[9.58, 0, 0], [0, 6.97, 0], [0, 0, 4.73]], "electronic_permittivity_tensor": [[5.41, 0, 0], [0, 4.09, 0], [0, 0, 4.09]], "born_charges_e": [{"site": "Cr", "mean": 2.94, "tensor": [[3.67, 0, 0], [0, 3.28, 0], [0, 0, 1.89]]}, {"site": "O", "mean": -2.19, "tensor": [[-2.33, 0, 0], [0, -3.15, 0], [0, 0, -1.1]]}, {"site": "Br", "mean": -0.75, "tensor": [[-1.33, 0, 0], [0, -0.13, 0], [0, 0, -0.79]]}], "infrared_active_frequencies_cm-1": [90, 198, 263, 424, 520, 543], "permittivity_that_each_adds": [0.0, 0.39, 0.07, 1.0, 0.96, 0.15], "other_optical_frequencies_cm-1": [64, 119, 153, 267, 295, 366, 446, 461, 622], "highest_polar_longitudinal_frequency_cm-1": 679}, "ground_state": {"method": "r²SCAN+U+rVV10", "program": "dft", "energy_above_hull_meV_per_atom": 59, "magnetic_order": "ferromagnetic", "kind_of_order_is_decided_in_this_method": false}, "notes_on_the_results": {"notes": ["Light that passes straight through the layers has indices of 2.023 and 2.327, which differ by 0.304.", "For a field straight across the layers the static permittivity is 4.73. Of the 2.56 that the ions add to the mean permittivity, 1.00 comes from the vibration at 424 cm⁻¹ (kinetic energy 76% O and 24% Cr), 0.96 from that at 520 cm⁻¹ (75% O and 25% Cr) and 0.39 from that at 198 cm⁻¹ (46% Br, 41% Cr and 13% O). The polar vibrations' mean frequency, weighted by what each adds and taken over inverse squares, is 354 cm⁻¹.", "The lowest optical vibration's kinetic energy is 99% Br, and the highest one's 96% O.", "The structure's symmetry forbids piezoelectricity.", "For comparison, the crystal was relaxed again and calculated wholly in PBEsol, with a U of 2.8 eV on Cr, without dispersion forces. Its volume there is 2.6% larger. Its gap on the k-mesh is then 1.10 eV. That gives a mean electronic permittivity of 5.40 and a static one of 7.66, with the lowest vibration at 56 cm⁻¹. That relaxation, and any run in PBEsol with phonons or Berry phases, count in this record's times, but not in its values.", "The remaining notes are on the crystal's structure and ground state.", "The magnetic order is undecided, since the lowest states are too close to rank with confidence.", "The gap depends on the order: in r²SCAN+U+rVV10 and on the same k-points, another state, with opposed spins and no net moment, has a gap that is 0.16 eV wider."]}, "run_times": {"this_property": ["r²SCAN+U+rVV10 finite-difference Γ-point phonons with their ground state (6 atoms, 144 k-points, spin-polarised): 49 s on 16 vCPUs (Intel Xeon).", "r²SCAN+U+rVV10 single point with Berry-phase polarisation, 7 runs (6 atoms, 288 k-points, spin-polarised): 12 to 20 s each on 4 vCPUs (Intel Xeon), summing to 2.0 min.", "r²SCAN+U+rVV10 single point with Berry-phase polarisation, 3 runs (6 atoms, 288 k-points, spin-polarised): 9 to 13 s each on 16 vCPUs (Intel Xeon), summing to 34 s.", "HSE06 single point (6 atoms, 48 k-points, spin-polarised): 13 s on 16 vCPUs (Intel Xeon).", "HSE06 DFPT permittivity and Born charges with their ground state (6 atoms, 48 k-points, further k-points of its own for the field's response, spin-polarised): 2.9 min on 16 vCPUs (Intel Xeon).", "PBEsol+U single point (6 atoms, 80 k-points, spin-polarised): 5 s on 4 vCPUs (Intel Xeon).", "PBEsol+U relaxation, 2 runs (6 atoms, spin-polarised): 9 s (80 k-points, 7 steps) and 10 s (336 k-points, 2 steps) on 4 vCPUs (Intel Xeon).", "PBEsol+U single point with band energies, 3 runs (6 atoms, 336 k-points, spin-polarised): from 7 s (bands at 18 k-points) to 10 s (bands at 129 k-points) on 4 vCPUs (Intel Xeon), summing to 24 s.", "PBEsol+U DFPT Γ-point phonons, permittivity and Born charges with their ground state (6 atoms, 210 k-points, further k-points of its own for the field's response, spin-polarised): 33 s on 16 vCPUs (Intel Xeon).", "Together these used 91 vCPU-minutes."]}}